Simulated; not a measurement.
{"formula": "Ba2Mg3In4Al", "space_group": "P-4m2", "property": "relaxed structure and formation energy", "method": {"name": "r²SCAN", "program": "dft", "known_error": "On alloys and other crystals with few anions or none in our tests, it missed measured formation enthalpies by 0.05 eV per atom and volumes by 1.5% on average. Its competing phases and elements may have used any of our builds. Put on one zero, their energies agreed within 0.13 meV per atom in nine of ten, but about one magnetic run in fifty ended in another state."}, "notes": ["A learned potential took the relaxation's first steps, and DFT finished it. No distortion of lower symmetry was looked for, except any that an order of spins or orbitals brings, so the crystal may be unstable against one.", "The hull is built from a list of measured and predicted phases of these elements, in the same method. Most of those were relaxed by a learned potential and then loosely by DFT, which in a few left the potential's cell as it was.", "The states at the Fermi level are averaged over about 0.1 eV.", "A label such as Mg1 counts that element's sites, in the structure's order.", "Our list of phases has no other structure of this formula, so none was compared."], "structure": {"cell": {"a": 4.791, "c": 12.495}, "sites": [["Ba", "2g", 0, 0.5, 0.2427], ["Mg", "1a", 0, 0, 0], ["Mg", "2g", 0, 0.5, 0.6379], ["In", "1c", 0.5, 0.5, 0.5], ["In", "1d", 0, 0, 0.5], ["In", "2g", 0, 0.5, 0.8691], ["Al", "1b", 0.5, 0.5, 0]], "relaxed_in": "r²SCAN", "before_relaxation": {"source": "a calculated one from the Alexandria database", "space_group": "P-4m2", "cell": {"a": 4.858, "c": 12.344}, "sites": [["Ba", "2g", 0, 0.5, 0.2413], ["Mg", "1a", 0, 0, 0], ["Mg", "2g", 0, 0.5, 0.638], ["In", "1c", 0.5, 0.5, 0.5], ["In", "1d", 0, 0, 0.5], ["In", "2g", 0, 0.5, 0.8708], ["Al", "1b", 0.5, 0.5, 0]]}}, "values": {"formation_energy_eV_per_atom": -0.382, "energy_above_hull_meV_per_atom": 43, "cohesive_energy_eV_per_atom": 2.62, "band_gap_eV": 0.0, "states_at_fermi_level_per_eV_per_atom": 0.39, "unenhanced_sommerfeld_coefficient_mJ_per_K2_per_mol_of_atoms": 0.92, "density_g_per_cm3": 4.83, "volume_Å3_per_atom": 28.68, "magnetic_order": "none", "dimensions_of_bonding": 3, "is_polar": false, "nearest_neighbours_Å": {"Mg–In": 2.89, "In–Al": 2.9, "Ba–In": 3.66}, "neighbours": {"Ba": "8 In (4 at 3.66 and 4 at 4.01 Å), 6 Mg (4 at 3.70 and 2 at 3.86 Å) and 2 Al at 3.86 Å", "Mg1": "4 In at 2.90 Å, 4 Al at 3.39 Å and 4 Ba at 3.86 Å [distorted cuboctahedron]", "Mg2": "5 In (1 at 2.89 and 4 at 2.95 Å) and 4 Ba at 3.70 Å", "In1 and In2": "4 Mg at 2.95 Å, 4 In at 3.39 Å and 4 Ba at 4.01 Å [distorted cuboctahedron]", "In3": "3 Mg (1 at 2.89 and 2 at 2.90 Å), 2 Al at 2.90 Å and 4 Ba at 3.66 Å", "Al": "4 In at 2.90 Å, 4 Mg at 3.39 Å and 4 Ba at 3.86 Å [distorted cuboctahedron]"}, "lowest_mixture_of_other_formulas": [{"formula": "Ba2Mg3In5", "space_group": "P-4m2", "share_of_atoms": 0.5, "formation_energy_eV_per_atom": -0.463, "structure_is_by_analogy": true}, {"formula": "BaMg2In2", "space_group": "I4/mmm", "share_of_atoms": 0.375, "formation_energy_eV_per_atom": -0.421, "structure_is_from": "the Materials Project"}, {"formula": "BaAl4", "space_group": "I4/mmm", "share_of_atoms": 0.125, "formation_energy_eV_per_atom": -0.28, "structure_is_from": "the Materials Project"}], "energy_above_that_mixture_meV_per_atom": 43}, "notes_on_the_results": {"notes": ["The formation energy is relative to bcc Ba, hcp Mg, tetragonal In and fcc Al.", "No moments survive from a start with parallel spins."]}, "run_times": {"relaxation_and_ground_state": ["The learned potential PET-MAD, first guess at the structure, which DFT may not use (10 atoms): 9 s on 4 vCPUs (Intel Xeon).", "r²SCAN single point, 4 runs (10 atoms): from 11 s (128 k-points, light settings) to 28 s (128 k-points, spin-polarised, light settings) on 4 vCPUs (AMD EPYC), summing to 79 s.", "r²SCAN relaxation, 2 runs (10 atoms): 11 s (128 k-points, 5 steps) and 15 s (300 k-points, 4 steps) on 16 vCPUs (AMD EPYC).", "r²SCAN single point with band energies (10 atoms, 144 k-points, bands at 102 k-points): 13 s on 16 vCPUs (AMD EPYC).", "Together these used 16 vCPU-minutes."]}}